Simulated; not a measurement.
{"formula": "Mg2Pd5Cu", "space_group": "Pbam", "property": "orbital make-up of the electronic states", "method": {"name": "r²SCAN, with Löwdin's projections of the states", "program": "our DFT code", "known_error": "In our tests on 61 crystals, our DFT code and VASP agreed within 0.05 eV on a centre and 1 point on a share nine times in ten, but another choice of orbitals often changes a share by 10 to 60% of itself, and typically moves a centre by 0.1 eV, or by 0.3 for an early metal's d and 0.7 for a metal's p."}, "notes": ["Our DFT code projects the states on free atoms' orbitals, made orthogonal by Löwdin's method, and our own script averages over energy, so counts and shares are approximate.", "A shell's centre is the mean energy of the middle 80% of its filled states, over all its element's atoms, and its marks are the means around their 10% and 90% points. Its count includes its share of the bonds, so a formally empty shell has one too.", "Energies are from the Fermi level, and states are counted down to −12 eV. A shell may have gaps between its marks, so its centre is a mean and needn't be a level. Weight in a distant band can pull a mark far out, and the centre too.", "Densities of states are of both spins, and are converged to about 5%, except beside narrow peaks and in dips. Those at the Fermi level are averaged over about 0.1 eV, so beside a steep edge they take in its tail."], "caution": "Some of these results are doubtful; see the notes after them.", "structure": {"cell": {"a": 5.385, "b": 10.525, "c": 4.168}, "sites": [["Mg", "4g", 0.173, 0.1351, 0], ["Pd", "2b", 0, 0, 0.5], ["Pd", "4g", 0.1778, 0.3903, 0], ["Pd", "4h", 0.0969, 0.7422, 0.5], ["Cu", "2d", 0, 0.5, 0.5]], "relaxed_in": "r²SCAN", "starting_structure": "a calculated one from the Alexandria database"}, "values": {"filled_shells": {"Pd 4d": {"electrons_per_atom": 9.6, "centre_eV": -2.53, "lower_mark_eV": -4.2, "upper_mark_eV": -0.8}, "Cu 3d": {"electrons_per_atom": 9.8, "centre_eV": -2.06, "lower_mark_eV": -3.7, "upper_mark_eV": -0.8}}, "states_at_the_fermi_level_per_eV_per_atom": 0.45, "mean_states_per_eV_per_atom_in_ranges_from_the_fermi_level": {"−1.5 to 0 eV": 1.38, "−0.3 to 0 eV": 0.76, "0 to 0.3 eV": 0.33, "0 to 1.5 eV": 0.24}, "shares_at_the_fermi_level_percent": {"Pd 4d": 52, "Cu 3d": 8, "the rest": 40}, "states_at_the_fermi_level_per_eV_per_atom_of_its_element": {"Pd 4d": 0.38, "Cu 3d": 0.27}}, "ground_state": {"method": "r²SCAN", "program": "our DFT code", "energy_above_hull_meV_per_atom": 14, "magnetic_order": "none"}, "notes_on_the_results": {"notes": ["Within 1.5 eV of the Fermi level the density of states, per eV and atom and averaged over about 0.1 eV, is highest (2.52) at the lower end of that range. Within 1.5 eV of the Fermi level it is lowest (0.18) at +1.05 eV.", "The rest of the states lies in shells that aren't named, such as most elements' outer s, or in no orbital, as between the atoms. At the Fermi level it is so large that the named shells are a poor description. Most metals' empty p shells aren't projected on, so their neighbours' counts and shares take in part of that weight."]}, "run_times": {"this_property": ["Our DFT code, r²SCAN single point with density of states (16 atoms, 252 k-points, 1,344-point k-mesh for the density of states): 81 s on 16 vCPUs (Intel Xeon)."]}}